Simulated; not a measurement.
{"formula": "Li3Zn2SbO6", "space_group": "C2/m", "property": "dielectric response", "method": {"name": "r²SCAN perturbation theory, at 0 K", "program": "dft", "known_error": "In our tests against measurements, in r²SCAN, electronic permittivities of main-group and closed-shell compounds were typically 4% too high (65 crystals), and static ones under 20 were 4% off (85, mostly measured at room temperature)."}, "notes": ["The indices and the reflectance, at normal incidence, hold well below the gap and above the vibrations, and the polarisability is by Clausius and Mossotti's relation. A single permittivity is a mean over directions, and the single index and the reflectance follow from the mean electronic permittivity. The principal indices are listed lowest first, and the birefringence is their spread.", "Tensors have x along a and y in the plane of a and b, and a Born tensor is that of the atom at its site's listed position, with a row for each direction of the field. An element's sites are numbered in the structure's order.", "The listed frequencies are harmonic, at Γ and transverse, with each degenerate set given once. Stability away from Γ wasn't calculated.", "The values leave out spin–orbit coupling.", "The remaining notes are on the crystal's structure and ground state.", "The gap in r²SCAN is typically 20 to 30% too narrow, by our tests."], "values": {"static_permittivity": 19.0, "electronic_permittivity": 3.57, "ionic_permittivity": 15.4, "refractive_index": 1.89, "principal_refractive_indices": [1.789, 1.939, 1.94], "birefringence": 0.151, "reflectance_below_the_gap": 0.095, "electronic_polarisability_Å3_per_formula_unit": 12.7, "static_permittivity_tensor": [[23.9, 0, -3.1], [0, 18.3, 0], [-3.1, 0, 14.8]], "electronic_permittivity_tensor": [[3.76, 0, 0], [0, 3.76, 0], [0, 0, 3.2]], "born_charges_e": [{"site": "Li1", "mean": 1.2, "tensor": [[1.2, 0, 0], [0, 0.94, 0], [0.02, 0, 1.44]]}, {"site": "Li2", "mean": 1.2, "tensor": [[1.01, 0, 0], [0, 1.15, 0], [0, 0, 1.45]]}, {"site": "Zn", "mean": 2.14, "tensor": [[2.5, 0, 0.01], [0, 2.5, 0], [0, 0, 1.43]]}, {"site": "Sb", "mean": 4.18, "tensor": [[4.67, 0, -0.01], [0, 4.67, 0], [0.01, 0, 3.2]]}, {"site": "O1", "mean": -1.99, "tensor": [[-2.33, 0, 0.13], [0, -1.94, 0], [0.14, 0, -1.7]]}, {"site": "O2", "mean": -2.02, "tensor": [[-2.06, 0.18, -0.07], [0.16, -2.26, 0.13], [-0.08, 0.14, -1.75]]}], "infrared_active_frequencies_cm-1": [99, 153, 184, 217, 233, 266, 302, 303, 313, 324, 337, 388, 406, 448, 485, 570, 581, 593], "permittivity_that_each_adds": [2.7, 2.04, 1.58, 1.01, 1.03, 0.24, 0.66, 0.06, 1.74, 2.06, 1.56, 0.29, 0.03, 0.0, 0.06, 0.11, 0.14, 0.11], "other_optical_frequencies_cm-1": [109, 202, 213, 239, 250, 297, 301, 331, 367, 442, 453, 505, 525, 533, 635], "highest_polar_longitudinal_frequency_cm-1": 682}, "structure": {"cell": {"a": 5.246, "b": 9.035, "c": 5.181, "beta": 110.21}, "sites": [["Li", "2a", 0, 0, 0], ["Li", "4g", 0, 0.329, 0], ["Zn", "4h", 0, 0.1664, 0.5], ["Sb", "2d", 0, 0.5, 0.5], ["O", "4i", 0.263, 0, 0.7284], ["O", "8j", 0.235, 0.3425, 0.7356]], "relaxed_in": "r²SCAN", "starting_structure": "a calculated one from the Materials Project"}, "ground_state": {"method": "r²SCAN", "program": "dft", "energy_above_hull_meV_per_atom": 13, "magnetic_order": "none"}, "notes_on_the_results": {"notes": ["Of the 15.4 that the ions add to the mean permittivity, 2.70 comes from the vibration at 99 cm⁻¹ (kinetic energy 37% Zn, 29% Sb and 28% Li), 2.06 from that at 324 cm⁻¹ (53% O, 36% Li and 10% Sb) and 2.04 from that at 153 cm⁻¹ (77% Li and 11% Sb). The polar vibrations' mean frequency, weighted by what each adds and taken over inverse squares, is 172 cm⁻¹.", "The lowest optical vibration's kinetic energy is 37% Zn, 29% Sb and 28% Li, and the highest one's 100% O.", "The structure's symmetry forbids piezoelectricity."]}, "run_times": {"this_property": ["r²SCAN DFPT Γ-point phonons, permittivity and Born charges with their ground state (12 atoms, 100 k-points, further k-points of its own for the field's response): 21 s on 16 vCPUs (AMD EPYC)."]}}